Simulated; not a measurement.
{"formula": "Tl4TeSe2", "space_group": "Cmcm", "property": "plasma frequency and Fermi velocity", "method": {"name": "r²SCAN+rVV10", "program": "The DFT code and BoltzTraP2 26.3.1", "known_error": "In our tests on 28 metals, its plasma frequencies missed the measured ones by 13% in the median and were mostly too high, most of all in the magnets Fe and FeSn, at 1.7 and 2.6 times the measured."}, "notes": ["The sums over the Fermi surface are at 300 K, without spin–orbit coupling. The plasma frequency is Drude's, unscreened. All electrons are taken to have one mean free path λ, which isn't calculated. Correlations that make electrons heavier are left out."], "caution": "Some of these results are doubtful; see the notes after them.", "structure": {"cell": {"a": 4.557, "b": 14.99, "c": 13.315}, "sites": [["Tl", "4a", 0, 0, 0], ["Tl", "4c", 0, 0.456, 0.25], ["Tl", "8f", 0, 0.2723, 0.6241], ["Te", "4c", 0, 0.0779, 0.25], ["Se", "8f", 0, 0.3589, 0.0788]], "relaxed_in": "r²SCAN+rVV10", "starting_structure": "a calculated one from the Alexandria database"}, "values": {"plasma_frequency_eV": 1.14, "rms_fermi_velocity_1e5_m_per_s": 3.45, "resistivity_times_mean_free_path_1e-16_ohm_m2": 141, "lowest_plasma_frequency_eV": 0.8, "highest_plasma_frequency_eV": 1.47, "resistivity_times_mean_free_path_along_best_axis_1e-16_ohm_m2": 85.8, "resistivity_times_mean_free_path_along_worst_axis_1e-16_ohm_m2": 252}, "ground_state": {"method": "r²SCAN+rVV10", "program": "dft", "energy_above_hull_meV_per_atom": 32, "magnetic_order": "none"}, "notes_on_the_results": {"notes": ["The plasma frequency is 1.47 eV along c, 1.04 along b and 0.80 along a, with a root mean square of 1.14. On their own k-mesh, these sums have 0.14 states per eV and atom at the Fermi level.", "The resistivity times λ is 85.8 × 10⁻¹⁶ Ω m² along c, 177 along b and 252 along a, with a harmonic mean of 141.", "A check of the slopes at some points suggests that the interpolation makes the plasma frequency about 3% too low.", "In this method it has few carriers, whose number rests on a slight overlap of the bands, so these figures are only rough.", "The remaining notes are on the crystal's structure and ground state.", "The ground state's bands, in r²SCAN+rVV10, touch or overlap only slightly, and that functional can close a real gap."]}, "run_times": {"this_property": ["r²SCAN+rVV10 single point with band energies, 20 runs (14 atoms, 96 k-points): from 20 s (bands at 96 k-points) to 3.5 min (bands at 1,850 k-points) on 16 vCPUs, summing to 30 min.", "BoltzTraP2, band interpolation and Boltzmann transport, 5 runs (14 atoms, 4 bands): from 2 s (40 irreducible k-points) to 9 s (1,450 irreducible k-points) on 4 vCPUs (AMD EPYC), summing to 18 s.", "BoltzTraP2, band interpolation and Boltzmann transport, 2 runs (14 atoms, 4 bands): 44 s (4,018 irreducible k-points) and 6.2 min (11,099 irreducible k-points) on 32 vCPUs (AMD EPYC).", "Together these used 12 vCPU-hours."]}}